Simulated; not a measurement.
{"formula": "AgCuSbO4", "space_group": "Imma", "property": "magnetic ordering temperature, exchange couplings and magnons", "method": {"name": "r²SCAN+U (U = 3 eV on Cu) fit to collinear orders' energies, with a classical Monte Carlo", "program": "The DFT code and UppASD 6.0.2", "known_error": "Our tests had too few crystals with such spins to give its error."}, "notes": ["These values belong to the calculated collinear order, which may well not be the real one, and another order would have others.", "The couplings are from the energies of collinear orders, with the relaxed crystal held. 15 runs were made, in cells of up to 28 atoms. The k-meshes have 63 to 125 points.", "Without a U, this fit gave KCuF₃ five times its measured temperature, so with spins on Cu its temperatures may be far too high.", "The model leaves out anisotropy, which can hold a collinear order against a small gain.", "The Curie–Weiss temperature is much rougher than an ordering temperature, and can have the wrong sign where couplings compete.", "A coupling's neighbours are the number of such pairs that an atom of its first site has, on average.", "With the same couplings, quantum spins S would have mean-field and Curie–Weiss temperatures (S + 1)/S times as large as these classical ones.", "With a U the couplings and magnons may still be too strong. Classical spins order too low, which can hide that in the temperature.", "The values leave out spin–orbit coupling.", "The remaining notes are on the crystal's structure and ground state.", "In our tests on ten oxides and oxychlorides of divalent Cu, the gap in r²SCAN with a U missed measured ones by 0.4 eV on average, and was from 1.0 too narrow to 0.4 too wide.", "r²SCAN+U can choose the wrong magnetic order, or give one to a crystal that really has none.", "Where Cu is beyond divalent, the gap and the moments can be false: r²SCAN with a U gave both to LaCuO₃, whose films are paramagnetic metals (Wang et al., arXiv:2504.07369, 2025)."], "caution": "Some of these results are doubtful; see the notes after them.", "values": {"curie_temperature_K": null, "mean_field_temperature_K": null, "curie_weiss_temperature_K": 48, "model_keeps_the_order": false, "magnon_bandwidth_meV": null, "mean_spins_with_what_they_induce_μB": {"Cu": 1.0}, "chief_couplings": [{"pair": "Cu–Cu", "distance_Å": 2.85, "neighbours": 2, "J_meV": 6.7}, {"pair": "Cu–Cu", "distance_Å": 5.7, "neighbours": 2, "J_meV": -0.51}, {"pair": "Cu–Cu", "distance_Å": 5.97, "neighbours": 4, "J_meV": -0.02}, {"pair": "Cu–Cu", "distance_Å": 6.17, "neighbours": 2, "J_meV": -0.18}, {"pair": "Cu–Cu", "distance_Å": 6.61, "neighbours": 4, "J_meV": 0.13}, {"pair": "Cu–Cu", "distance_Å": 6.8, "neighbours": 4, "J_meV": -0.01}]}, "structure": {"cell": {"a": 5.695, "b": 6.17, "c": 10.211}, "sites": [["Ag", "4e", 0, 0.25, 0.6753], ["Cu", "4c", 0.25, 0.25, 0.25], ["Sb", "4a", 0, 0, 0], ["O", "8h", 0, 0.0429, 0.1948], ["O", "8i", 0.2283, 0.25, 0.9916]], "relaxed_in": "r²SCAN+U (U = 3 eV on Cu)", "starting_structure": "a calculated one from the Alexandria database"}, "ground_state": {"method": "r²SCAN+U", "program": "dft", "energy_above_hull_meV_per_atom": 48, "magnetic_order": "ferromagnetic", "kind_of_order_is_decided_in_this_method": false}, "notes_on_the_results": {"notes": ["They are fitted to E = −Σ J e·e over pairs of unit vectors, so a positive J favours parallel spins. There are 7 couplings, out to 6.8 Å, which take in those of longer bonds. Of the couplings, 1 is too small to tell from none, and taken as none. The fit misses the energies by 0.01 meV per spin, where those energies span 14 meV per spin.", "All of one atom's couplings add up to: Cu +12.4 meV.", "Cooled in UppASD, the model ends in a spiral or canted state, 0.21 meV per spin below this order. That gain is 3.2% of the cooled state's energy. In that state the Cu–Cu pairs at 6.17 Å that are parallel in this order have a mean cosine of −0.81, and the Cu–Cu pairs at 6.61 Å that are parallel in this order have a mean cosine of +0.31.", "In a classical Monte Carlo (UppASD) the cooled state orders at 9.5 K, against 50 K in mean field. Since that state isn't the collinear order that was calculated, neither of its temperatures is given as a value. In one direction its order has next to no stiffness, since its layers or chains are hardly coupled or since couplings cancel, and a lone layer or chain of such spins never quite orders. So the Monte Carlo's figure is only an estimate: the temperature at which the order spreads across the finite sample that was simulated, or across one of its layers. Whether and where the real crystal orders would depend on its anisotropy and on quantum fluctuations, which are left out.", "The remaining notes are on the crystal's structure and ground state.", "The magnetic order is undecided, since the lowest states are too close to rank with confidence."]}, "run_times": {"this_property": ["r²SCAN+U single point, 14 runs (spin-polarised): from 13 s (14 atoms, 5×5×5 k-mesh) to 39 s (28 atoms, 63 k-points) on 16 vCPUs (AMD EPYC), summing to 5.2 min.", "r²SCAN+U single point (14 atoms, 5×5×5 k-mesh, spin-polarised): 24 s on 4 vCPUs (AMD EPYC).", "UppASD, classical Heisenberg Monte Carlo temperature scan with the model's ground state (2 spins and 18 couplings per cell, supercells of some thousands of spins): 32 s on 16 vCPUs (AMD EPYC).", "Together these used 93 vCPU-minutes."]}}